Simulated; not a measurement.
{"property": "XPS core-level shifts at a defect", "host": "bixbyite Y₂O₃", "formula": "Y2O3", "space_group": "Ia-3", "defect": "Hf on a site of Y", "symbol": "Hf_Y(+1)", "charge": 1, "series": ["Core-level shifts of the host's atoms around a guest on a site of Y in bixbyite Y₂O₃"], "method": "Every value is calculated by DFT, and not measured, in the plane-wave PAW program VASP 6.6.1. The cell has 160 sites, on a lattice from r²SCAN in our DFT code, with one mean-value k-point, a cutoff of 410 eV and the PAW files Hf_sv_GW, O and Y_sv. The start is the lowest state of this charge in an earlier search of many sites, shapes and spins, in r²SCAN and HSE06. Its relaxation is in the meta-GGA r²SCAN, as a closed shell. That state's bonds, charges and core levels are used to choose at most three atoms, within 5.5 Å of the defect. On that structure, r²SCAN, the screened hybrid HSE06 and the GGA PBEsol give each one's binding energy as the difference of two total energies (ΔSCF), without and with a whole core hole. Its electron leaves the cell, the valence electrons relax, and the atoms and the other core electrons are held. The hole has no spin, and there is no spin–orbit coupling. Such an energy holds a constant of the PAW file, so only its shift is given, from a reference in the same supercell. Our own code aligns each cell with the perfect one by its far atoms' core levels, and takes out the potential of a charged defect's images, as Kumagai and Oba's point charges (Phys. Rev. B 89, 195205) in the crystal's calculated static permittivity. Bader charges are from critic2, with the smooth valence density summed in the whole density's basins, so they can differ from all-electron ones. The warm-ups start from neutral atoms' density, which in a charged cell draws a harmless warning from VASP's mixer (BRMIX).", "definitions": "A positive shift is to a higher binding energy. It's that between two peaks of one sample, with one Fermi level, in the limit of few defects. A defect that moves the Fermi level also moves all the peaks together, which isn't counted. A charged defect's own potential is counted, with no screening by free carriers or by a nearby defect of the other sign. The initial-state part is from the Kohn–Sham core level in the ground state, and the screening part is the rest, which is negative where the electrons screen the hole better than at the reference. The final state is the one that an SCF with a closed shell reached, and there are no satellites, widths or intensities. Few atoms lie beside a dilute defect, so a shift doesn't show that its peak could be seen. A small v is a vacancy.", "lab_check": "This method missed its lab check, whose mark was a mean miss of 25%. On 36 shifts of a host's atom with one or two known bonds changed, r²SCAN's mean miss was 0.63 eV, or 56% of the measured shifts' mean size (59% in HSE06 and 52% in PBEsol). Of the 34 that were measured at 0.3 eV or more, it gave 33 the right sign and 1 almost no shift, but it gave the smaller shift of Si–H in silicon the wrong sign. All are lines of O, C, Si, Ge or As, so no metal's line was checked, and none was measured at a lone defect in a bulk crystal. They are of the same bond at a surface, at an interface or in a film, where its strain, screening and charge differ. Our shift was too large in 13 of the 14 where our defect was charged (mostly O–H), and too small in 15 of the 22 where it was neutral. On 6 shifts between two forms of a guest, mostly in heavily doped or implanted samples, r²SCAN's mean miss was 2.55 eV (89%), with every sign right. Most of that miss is from two shifts in SiO₂ between forms of opposite charge, which it made about 2.5 times too large.", "known_error": "In our tests in r²SCAN, a cell about twice as large moved 35 shifts at 16 charged defects by a mean 0.02 eV (1.5% of their mean size) and at most 0.08, and 12 shifts at 6 neutral ones by a mean 0.04 eV (6%) and at most 0.15, at a deep defect in silicon. A cutoff of 600 eV with harder PAW files for the light elements moved 20 shifts by a mean 0.01 eV (0.7%). Like atoms' core levels in the perfect cells differ by up to 0.04 eV, and mostly by under 0.01, so a shift of under 0.1 eV means little. Searching 61 defects again, with three times the random moves, found a lower state at 7 of their 183 stable charges (4%).", "notes": ["Hf's own line isn't given, as this defect is the reference for Hf's other forms in this crystal."], "lines": [{"line": "O 1s", "atom": "O3", "which": "the O whose bonds the defect changes most, or one of several such, which is on or near a site of its own, 2.1 Å from the nearest part of the defect", "neighbours_in_r²SCAN": "1 Hf at 2.09 Å and 3 Y at 2.32 to 2.39 Å", "Bader_charge_in_r²SCAN_e": -1.43, "against": "the line of O in the perfect crystal", "shift_eV": {"r²SCAN": 0.62, "HSE06": 0.64, "PBEsol": 0.58}, "agreement_between_methods": "The three methods agree on the sign. They span 0.06 eV, or 10% of their mean size.", "parts_in_r²SCAN_eV": {"initial_state": 0.64, "screening": -0.02}, "alignment_and_images_included_in_r²SCAN_eV": 0.26, "reference_sites_in_r²SCAN": [{"neighbours": "4 Y at 2.25 to 2.33 Å", "Bader_charge_e": -1.47}]}, {"line": "Y 3d", "atom": "Y8", "which": "of the Y at and around the defect, the one with the largest initial-state shift, which is on or near a site of its own, 3.5 Å from the nearest part of the defect", "neighbours_in_r²SCAN": "6 O at 2.26 to 2.37 Å", "Bader_charge_in_r²SCAN_e": 2.21, "against": "the line of Y on the same kind of site in the perfect crystal", "shift_eV": {"r²SCAN": 0.37, "HSE06": 0.38, "PBEsol": 0.35}, "shift_from_the_mean_line_of_all_its_sites_eV": {"r²SCAN": 0.45, "HSE06": 0.46, "PBEsol": 0.43}, "agreement_between_methods": "The three methods agree on the sign. They span 0.03 eV, or 8% of their mean size.", "parts_in_r²SCAN_eV": {"initial_state": 0.37, "screening": 0.0}, "alignment_and_images_included_in_r²SCAN_eV": 0.25, "reference_sites_in_r²SCAN": [{"is_this_atom's": true, "share": 0.25, "neighbours": "6 O at 2.28 Å", "Bader_charge_e": 2.21, "shift_from_the_mean_eV": 0.08}, {"share": 0.75, "neighbours": "6 O at 2.25 to 2.33 Å", "Bader_charge_e": 2.2, "shift_from_the_mean_eV": -0.03}]}], "structure_in_r²SCAN": {"shape": "One Hf lies on a 6-fold site of Y, with 6 O at 2.09 to 2.19 Å. The site of Y that holds Hf is of kind 2 of 2, which has 6 O at 2.25 to 2.33 Å in the perfect crystal.", "largest_force_eV_per_Å": 0.02, "triplet_above_the_closed_shell_at_this_structure_and_k_point_eV": 4.92, "nearest_and_most_shifted_atoms": {"columns": "atom, x, y and z (Å from the defect's middle), Bader charge (e), and initial-state shift (eV; O 1s and Y 3d) from its own site in the perfect crystal, or for one of the defect's own atoms from its reference", "rows": ["Hf1 0.000 0.000 0.000 +2.60 –", "O2 1.491 -0.678 1.304 -1.43 +0.64", "O3 -1.492 -0.678 -1.303 -1.43 +0.64", "O4 1.062 1.542 -0.952 -1.43 +0.60", "O5 -1.063 1.542 0.952 -1.43 +0.60", "O6 1.199 -1.190 -1.391 -1.44 +0.53", "O7 -1.199 -1.190 1.392 -1.44 +0.53", "Y8 2.658 -2.286 0.008 +2.21 +0.37", "Y9 -2.658 -2.286 -0.007 +2.21 +0.37", "Y10 -0.340 -2.279 -2.655 +2.20 +0.34", "Y11 2.642 0.363 -2.291 +2.20 +0.34", "Y12 0.339 -2.279 2.656 +2.20 +0.33", "Y13 -2.642 0.363 2.292 +2.20 +0.34", "O14 1.162 -3.638 1.048 -1.47 +0.25", "O15 -1.162 -3.638 -1.047 -1.47 +0.25", "Y16 2.643 3.012 0.027 +2.21 +0.29"]}, "primitive_cell_Å": ["5.3045 5.3045 5.3045", "5.3045 -5.3045 -5.3045", "-5.3045 5.3045 -5.3045"], "supercell_matrix": [[-1, 1, 0], [0, -1, 1], [1, 2, 1]], "nearest_image_Å": 15}, "run_times": ["r²SCAN relaxation in VASP, with core levels and a triplet's single point (160 atoms): 2,427 s on 16 vCPUs (AMD EPYC).", "r²SCAN relaxation of the perfect cell in VASP, with core levels and Bader charges (160 atoms): 566 s on 16 vCPUs (AMD EPYC).", "r²SCAN single point in VASP, and its Bader charges in critic2, 2 runs (160 atoms): 401 to 779 s each on 16 vCPUs (AMD EPYC).", "r²SCAN single points without a core hole and with each, in VASP, from a semilocal warm-up, 3 runs (160 atoms): 897 to 3,636 s each on 16 vCPUs (AMD EPYC).", "HSE06 single point without a core hole, in VASP, from a semilocal warm-up, 2 runs (160 atoms): 3,757 to 3,844 s each on 16 vCPUs (AMD EPYC, Intel Xeon).", "HSE06 single point with a core hole, in VASP, from a semilocal warm-up, 5 runs (160 atoms): 2,579 to 4,707 s each on 16 vCPUs (AMD EPYC, Intel Xeon).", "PBEsol single points without a core hole and with each, in VASP, from a semilocal warm-up, 3 runs (160 atoms): 494 to 1,552 s each on 16 vCPUs (AMD EPYC, Intel Xeon).", "PBEsol single point without a core hole, in VASP, from a semilocal warm-up (160 atoms): 256 s on 16 vCPUs (AMD EPYC)."]}